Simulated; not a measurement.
{"formula": "NbAu2", "space_group": "P6/mmm", "property": "lattice thermal conductivity", "of": {"temperature_K": 300}, "method": {"name": "the phonons' Boltzmann equation with three-phonon, four-phonon and isotope scattering but none by electrons, and wave-like tunnelling between branches, on forces from r²SCAN", "program": "The DFT code, phono3py 4.13 and FourPhonon 1.3, with our own scripts for the force constants", "known_error": "In our test on six metals, against the lattice's part in published calculations that have the electrons' scattering, three came within 15% and three were about 2 to 4 times too high, and four carbides and nitrides that we checked for their high values were 4 to 9 times too high."}, "notes": ["The conductivity is a mean over directions, for the perfect lattice as it is at 0 K, whether or not that survives to this temperature.", "The force constants were fitted to the forces in 78 randomly displaced supercells, without the long-range forces of Born charges, which need a gap.", "In r²SCAN the crystal has no gap, or one of under 0.1 eV. Heat that electrons carry, which is most of a good metal's, is left out, and so is their scattering of phonons. In our test, InAs, InSb and black phosphorus, whose calculated gaps are under 0.1 eV, came within 13% of their measured conductivities. Cu, TiC and θ-TaN came within 15% of the lattice's part in published calculations that have that scattering, but W was 4 times as high. Al was about 2 to 3.5 times as high as published even without it.", "The strongest bonds set the cubic forces' share, which says little of a loosely held atom.", "The carriers' medians are weighted by the heat that each mode carries, and that of the free path needn't be the product of the other two. These medians follow whichever modes still carry the heat, so more scattering can raise them.", "The carriers' speed along a direction is only its part that way, and the figures that name no direction are of the mean.", "Branches are counted from the lowest at each wavevector.", "The phonons' mesh has 5,625 wavevectors, and a listed mode's share of the heat is that of all its equivalent wavevectors together. The modes nearest Γ also stand for the longer waves that the mesh misses, so their shares, and those of the lowest frequencies, depend on the mesh.", "Tunnelling between branches is in the conductivity, and is left out of the shares of the heat and of the medians. Tunnelling isn't calculated again for any figure in grains, with one isotope or without four-phonon scattering.", "The grains' walls are taken to scatter every phonon.", "The heat capacity and the diffusivity too are the vibrations' alone.", "The supercells' electrons are smeared by 0.2 eV, which weakens any anomaly that comes from the Fermi surface.", "Wavevectors q are in the reciprocal axes of the conventional cell.", "The values leave out spin–orbit coupling."], "caution": "Some of these results are doubtful; see the notes after them.", "structure": {"cell": {"a": 4.662, "c": 2.743}, "sites": [["Nb", "1a", 0, 0, 0], ["Au", "2d", "1/3", "2/3", 0.5]], "relaxed_in": "r²SCAN", "starting_structure": "a measured one from the Crystallography Open Database"}, "values": {"conductivity_W_per_m_K": 12, "conductivity_by_axis_W_per_m_K": {"a": 5.6, "b": 5.6, "c": 24}, "isotopically_pure_conductivity_W_per_m_K": 12, "conductivity_in_100_nm_grains_W_per_m_K": 9.0, "lattice_thermal_diffusivity_mm2_per_s": 5.0, "isochoric_heat_capacity_MJ_per_m3_K": 2.32, "heat_carriers": {"median_free_path_nm": 21, "median_speed_km_per_s": 2.5, "median_lifetime_ps": 7.7, "percent_of_heat_capacity_that_carries_half_the_heat": 7.6}, "heat_carriers_along_the_best_direction": {"median_speed_km_per_s": 2.5, "median_lifetime_ps": 7.1, "percent_of_heat_capacity_that_carries_half_the_heat": 6.3}, "heat_carriers_along_the_worst_direction": {"median_speed_km_per_s": 1.6, "median_lifetime_ps": 10, "percent_of_heat_capacity_that_carries_half_the_heat": 1.2}, "frequency_below_which_heat_is_carried_cm-1": {"50%": 85, "90%": 151}, "percent_of_heat_by_frequency_cm-1": {"0 to 20": 3, "20 to 40": 11, "40 to 60": 13, "60 to 80": 16, "80 to 100": 17, "100 to 120": 6, "120 to 140": 14, "140 to 160": 14, "160 to 180": 4, "over 180": 1}, "percent_of_heat_by_branch": {"1": 8, "2": 24, "3": 29, "4": 19, "5": 8, "6": 5, "7 to 9": 7}, "modes_that_carry_the_most_heat": [{"branch": 3, "at": "q = (1/15, 0, 0)", "equivalent_wavevectors": 6, "frequency_cm-1": 24, "speed_km_per_s": 4.4, "lifetime_ps": 76, "percent_of_heat": 2.0}, {"branch": 3, "at": "q = (1/15, 0, 1/25)", "equivalent_wavevectors": 12, "frequency_cm-1": 30, "speed_km_per_s": 4.0, "lifetime_ps": 41, "percent_of_heat": 1.5}, {"branch": 3, "at": "q = (1/15, 0, 2/25)", "equivalent_wavevectors": 12, "frequency_cm-1": 49, "speed_km_per_s": 4.3, "lifetime_ps": 24, "percent_of_heat": 0.9}, {"branch": 4, "at": "q = (2/15, 1/15, 1/25)", "equivalent_wavevectors": 24, "frequency_cm-1": 63, "speed_km_per_s": 3.8, "lifetime_ps": 18, "percent_of_heat": 0.8}, {"branch": 3, "at": "q = (1/15, 1/15, 1/25)", "equivalent_wavevectors": 12, "frequency_cm-1": 44, "speed_km_per_s": 4.0, "lifetime_ps": 27, "percent_of_heat": 0.8}, {"branch": 2, "at": "q = (1/15, 0, 0)", "equivalent_wavevectors": 6, "frequency_cm-1": 12, "speed_km_per_s": 2.1, "lifetime_ps": 120, "percent_of_heat": 0.8}, {"branch": 2, "at": "q = (1/15, 0, 1/25)", "equivalent_wavevectors": 12, "frequency_cm-1": 21, "speed_km_per_s": 2.8, "lifetime_ps": 43, "percent_of_heat": 0.7}, {"branch": 1, "at": "q = (1/15, 0, 1/25)", "equivalent_wavevectors": 12, "frequency_cm-1": 14, "speed_km_per_s": 2.0, "lifetime_ps": 73, "percent_of_heat": 0.7}], "heat_capacity_weighted_anharmonic_linewidth_percent_of_frequency": 1.2, "cubic_forces_at_classical_thermal_displacements_percent_of_harmonic": 17, "four_phonon_percent_of_heat_carrying_phonons_scattering": 13, "tunnelling_percent_of_conductivity": 1}, "ground_state": {"method": "r²SCAN", "program": "dft", "energy_above_hull_meV_per_atom": 0, "magnetic_order": "none"}, "notes_on_the_results": {"notes": ["These force constants put the top of the spectrum at 198 cm⁻¹, where frozen waves give 189, so the fit is doubtful.", "The conductivity would be 21% higher without four-phonon scattering, and 11% lower in the relaxation-time approximation.", "Our own correction for the longest sound waves, which phono3py's mesh samples poorly, gives 3% of the conductivity.", "In its harmonic spectrum, by frozen waves, a mode at Γ or on the zone's boundary is too soft, beside the calculation's noise, to be sure of its frequency or that it's real.", "The remaining notes are on the crystal's structure and ground state.", "Learned potentials relaxed some other structures of this formula and put them higher, and DFT didn't calculate them, so one may still be lower."]}, "run_times": {"this_property": ["Drawing of randomly displaced supercells: 1 s on 4 vCPUs (AMD EPYC).", "r²SCAN single point, 78 runs: from 10 s (18 atoms, 60 k-points) to 1.8 min (30 atoms, 80 k-points) on 16 vCPUs, summing to 33 min.", "r²SCAN single point, 4 runs (18 atoms): from 27 s (45 k-points) to 75 s (54 k-points) on 4 vCPUs (AMD EPYC), summing to 4.1 min.", "phono3py and FourPhonon, phonon Boltzmann transport with three-phonon scattering and randomly sampled four-phonon processes, after a fit of force constants to given forces (3 atoms, 5,625 three-phonon q-points): 5.0 min on 16 vCPUs (AMD EPYC).", "Together these used 10 vCPU-hours."]}}